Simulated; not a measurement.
{"formula": "CrCl3", "space_group": "C2/m", "property": "relaxed structure and ground state", "method": {"name": "PBEsol", "program": "VASP 6.6.1", "in_general": "The crystal is relaxed with density functional theory in VASP, a plane-wave PAW code, using PBEsol, a GGA functional, with spin. DFT starts from a learned potential's guess (PET-MAD or PET-OMat) where that lies near the starting structure, and from the starting structure too where the guess goes far. A few collinear magnetic orders are tried wherever a moment survives, and the relaxation keeps the starting symmetry unless such an order lowers it. All this is at 0 K, for perfectly ordered crystals, without zero-point energy, spin–orbit coupling, a Hubbard U or long-range dispersion forces. VASP gives the energies, forces and stresses, and our own optimiser moves the atoms and the cell, with the stress corrected for the finite cutoff.", "caveats": ["An early structure has it in P3₂12. This is the accepted one at room temperature, in C2/m."]}, "caution": "Some of these results are doubtful; see the notes after them.", "values": {"volume_Å3_per_atom": 23.46, "density_g_per_cm3": 2.8, "formation_energy_eV_per_atom": -1.174, "band_gap_eV": 1.61, "least_direct_gap_eV": 1.72, "magnetic_order": "ferromagnetic", "net_spin_moment_μB_per_formula_unit": 3.0, "largest_atomic_spin_moment_μB": 2.61}, "structure": {"cell": {"a": 5.935, "b": 10.277, "c": 6.429, "beta": 106.83}, "sites": [["Cr", "4g", 0, 0.1667, 0], ["Cl", "4i", 0.2107, 0, 0.2147], ["Cl", "8j", 0.2454, 0.3218, 0.2144]], "relaxed_in": "PBEsol", "starting_structure": "a calculated one from the Materials Project", "before_relaxation": {"space_group": "C2/m", "cell": {"a": 6, "b": 10.383, "c": 6.29, "beta": 107.49}, "sites": [["Cr", "4g", 0, 0.1667, 0], ["Cl", "4i", 0.2135, 0, 0.2234], ["Cl", "8j", 0.2481, 0.3222, 0.2224]]}}, "notes_on_the_results": {"notes": ["Relaxed CrCl₃: space group C2/m, 8 atoms in the primitive cell, 23.46 Å³ per atom, 2.80 g/cm³", "Neighbours: Cr has 6 Cl at 2.32 Å [CrCl₆ octahedron, angles 85 to 93°]. Cl1 has 2 Cr at 2.32 Å (95° apart). Cl2 has 2 Cr at 2.32 Å (95° apart). The shortest Cr–Cr distance is 3.43 Å.", "The strongest bonds, judged by their lengths, form layers, and the shortest contact between those is Cl–Cl at 3.94 Å.", "Formation energy: −1.174 eV per atom, from bcc Cr (space group Im-3m) and Cl₂ molecules.", "Magnetism: undecided, since the lowest states are too close to rank with confidence. One has opposed spins and no net moment, and the results here are for another, which is ferromagnetic, with a net moment of 3.00 μB per formula unit (μ₀M = 0.373 T). The moments within atomic spheres, whose radii are about 0.4 of each atom's shortest bond and so grow with it, are Cr 2.61 μB.", "No state is clearly lower than this one, of those found from 15 collinear starts. On the structure relaxed from parallel spins, rougher runs with fewer k-points give the states these energies in meV per Cr, by the share of Cr–Cr pairs that are opposed: none at 3.43 Å, half at 6.45 Å and half at 6.50 Å, −0.2; none at 3.43 Å, all at 6.45 Å and all at 6.50 Å, −0.2; parallel, 0; 1/3 at 3.43 Å, all at 6.45 Å and half at 6.50 Å, +2.3; all at 3.43 Å, none at 6.45 Å and all at 6.50 Å, +5.3. With each relaxed and with the full k-points, the best other state lies 0.1 meV per Cr lower. That is within these runs' error, and here parallel spins are shown. The gap depends on the order: in PBEsol and on the same k-points, the other state, with opposed spins and no net moment, has a gap that is 0.07 eV wider. In the rougher runs, an opposed order at +5.3 meV per Cr has a gap in PBEsol that is 0.26 eV wider than parallel spins'. The list leaves out further states, from +2.3 up.", "Band gap (PBEsol): 1.61 eV, indirect, from the zone-boundary point k = (0, 1, 0) to a point near k = (0.13, 1, 0.38). Both edges belong to the majority spin. The least direct gap within one spin is 1.72 eV, at a point near k = (0.07, 1, 0.34). Here k is in the reciprocal axes of the conventional cell."]}, "run_times": {"this_calculation": ["VASP, PBEsol single point, 9 runs (8 atoms, light settings): from 17 s (3×3×3 k-mesh) to 35 s (24 k-points, spin-polarised) on 16 vCPUs, summing to 4.1 min.", "VASP, PBEsol single point, 12 runs (spin-polarised, light settings): from 40 s (16 atoms, 12 k-points) to 2.3 min (32 atoms, 6 k-points) on 32 vCPUs, summing to 14 min.", "The learned potential PET-OMat, finite-difference Hessian to precondition DFT's relaxation, 4 runs: from 10 s (8 atoms) to 13 s (32 atoms) on 4 vCPUs (AMD EPYC), summing to 45 s.", "VASP, PBEsol relaxation, 3 runs (8 atoms, spin-polarised): from 3.5 min (5×5×5 k-mesh, 3 steps) to 3.6 min (3×3×3 k-mesh, 6 steps) on 16 vCPUs, summing to 11 min.", "VASP, PBEsol relaxation (32 atoms, 27 k-points, spin-polarised, 5 steps): 28 min on 32 vCPUs (AMD EPYC).", "VASP, PBEsol single point with band energies (8 atoms, 108 k-points, bands at 206 k-points, spin-polarised): 4.0 min on 16 vCPUs (AMD EPYC).", "Together these used 28 vCPU-hours."]}}